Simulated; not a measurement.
{"formula": "YRh4ZnGa2", "space_group": "P4/mmm", "property": "Bader charges", "method": {"name": "r²SCAN, with Bader's analysis of the density", "program": "our DFT code", "known_error": "In our tests on over 100 crystals, our DFT code's and VASP's mean charges of an element differed by 0.01 e in the median, and by about 0.3 e at most, in perchlorates, where our DFT code's match a calculation with all the electrons."}, "notes": ["Sites are numbered by element in the order of the structure's list, and are given only where an element's atoms differ by 0.05 e or more.", "A Bader charge is not an oxidation state: in a salt it's usually smaller, and in an alloy it also counts how the atoms share the space.", "Our own script averages the atoms' charges, and gives any maximum of the density on a bond between two like atoms of a non-metal or metalloid to those atoms.", "Electrons between the atoms, as in an electride, count as an atom's unless the density has a maximum there."], "structure": {"cell": {"a": 4.35, "c": 6.283}, "sites": [["Y", "1a", 0, 0, 0], ["Rh", "4i", 0, 0.5, 0.2709], ["Zn", "1d", 0.5, 0.5, 0.5], ["Ga", "1b", 0, 0, 0.5], ["Ga", "1c", 0.5, 0.5, 0]], "relaxed_in": "r²SCAN", "starting_structure": "a calculated one from the Open Quantum Materials Database"}, "values": {"mean_charges_e": {"Y": 1.61, "Rh": -0.72, "Zn": 0.47, "Ga": 0.4}, "charges_of_unlike_sites_e": {"Ga1": 0.54, "Ga2": 0.26}, "mean_basin_volumes_Å3": {"Y": 12.3, "Rh": 17.6, "Zn": 10.8, "Ga": 12.7}}, "ground_state": {"method": "r²SCAN", "program": "our DFT code", "energy_above_hull_meV_per_atom": 30, "magnetic_order": "none"}, "run_times": {"this_property": ["Our DFT code, r²SCAN single point with Bader charges (8 atoms, 720 k-points): 23 s on 4 vCPUs (AMD EPYC)."]}}